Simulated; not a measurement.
{"formula": "Rh6SiB3", "space_group": "P2_1/m", "property": "orbital make-up of the electronic states", "method": {"name": "r²SCAN, with Löwdin's projections of the states", "program": "our DFT code", "known_error": "In our tests on 61 crystals, our DFT code and VASP agreed within 0.05 eV on a centre and 1 point on a share nine times in ten, but another choice of orbitals often changes a share by 10 to 60% of itself, and typically moves a centre by 0.1 eV, or by 0.3 for an early metal's d and 0.7 for a metal's p."}, "notes": ["Our DFT code projects the states on free atoms' orbitals, made orthogonal by Löwdin's method, and our own script averages over energy, so counts and shares are approximate.", "A shell's centre is the mean energy of the middle 80% of its filled states, over all its element's atoms, and its marks are the means around their 10% and 90% points. Its count includes its share of the bonds, so a formally empty shell has one too.", "Energies are from the Fermi level, and states are counted down to −12 eV, or −17 for Si 3p and B 2p. A shell may have gaps between its marks, so its centre is a mean and needn't be a level. Weight in a distant band can pull a mark far out, and the centre too.", "Densities of states are of both spins, and are converged to about 5%, except beside narrow peaks and in dips. Those at the Fermi level are averaged over about 0.1 eV, so beside a steep edge they take in its tail.", "The rest of the states lies in shells that aren't named, such as most elements' outer s, or in no orbital, as between the atoms. Most metals' empty p shells aren't projected on, so their neighbours' counts and shares take in part of that weight."], "structure": {"cell": {"a": 8.865, "b": 3.388, "c": 8.418, "beta": 109.65}, "sites": [["Rh", "2e", 0.0594, 0.25, 0.3935], ["Rh", "2e", 0.217, 0.25, 0.779], ["Rh", "2e", 0.4081, 0.25, 0.5718], ["Rh", "2e", 0.4374, 0.25, 0.0964], ["Rh", "2e", 0.7315, 0.25, 0.7275], ["Rh", "2e", 0.9099, 0.25, 0.0509], ["Si", "2e", 0.7835, 0.25, 0.4276], ["B", "2e", 0.4145, 0.25, 0.3298], ["B", "2e", 0.6685, 0.25, 0.0536], ["B", "2e", 0.9846, 0.25, 0.815]], "relaxed_in": "r²SCAN", "starting_structure": "a calculated one from the Alexandria database"}, "values": {"filled_shells": {"Rh 4d": {"electrons_per_atom": 8.2, "centre_eV": -3.04, "lower_mark_eV": -6.1, "upper_mark_eV": -0.8}, "Si 3p": {"electrons_per_atom": 2.5, "centre_eV": -4.7, "lower_mark_eV": -7.1, "upper_mark_eV": -1.8}, "B 2p": {"electrons_per_atom": 2.3, "centre_eV": -4.51, "lower_mark_eV": -6.3, "upper_mark_eV": -1.9}}, "states_at_the_fermi_level_per_eV_per_atom": 0.57, "mean_states_per_eV_per_atom_in_ranges_from_the_fermi_level": {"−1.5 to 0 eV": 0.92, "−0.3 to 0 eV": 0.57, "0 to 0.3 eV": 0.47, "0 to 1.5 eV": 0.3}, "shares_at_the_fermi_level_percent": {"Rh 4d": 86, "B 2p": 5, "Si 3p": 3, "the rest": 6}, "states_at_the_fermi_level_per_eV_per_atom_of_its_element": {"Rh 4d": 0.82, "Si 3p": 0.16, "B 2p": 0.095}}, "ground_state": {"method": "r²SCAN", "program": "our DFT code", "energy_above_hull_meV_per_atom": 62, "magnetic_order": "none"}, "notes_on_the_results": {"notes": ["Within 1.5 eV of the Fermi level the density of states, per eV and atom and averaged over about 0.1 eV, is highest (1.29) at the lower end of that range. Within 1.5 eV of the Fermi level it is lowest (0.22) at +1.05 eV."]}, "run_times": {"this_property": ["Our DFT code, r²SCAN single point with density of states (20 atoms, 275 k-points, 1,368-point k-mesh for the density of states): 2.6 min on 16 vCPUs (Intel Xeon)."]}}